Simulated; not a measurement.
{"step": "TiCpCl3* → Ti(cyclo[CCHCHCHCH])Cl3* + H*", "abbreviations": {"Cp": "cyclopentadienyl, C5H5"}, "face": "Al₃Ti(110)", "about": "Part of a network of reactions for the thermal atomic layer deposition of Al3Ti on itself. The slab was cut from the crystal at rev-vdW-DF2's lattice (a = 3.833, c = 8.610 Å), and is 8.1 Å thick, with its lowest 57% of atoms held and Al outermost. In rev-vdW-DF2 it had the lowest surface energy of 23 endings of 9 low-index faces that aren't polar, each in its smallest cell, at chemical potentials midway between those of the film's equilibria with its two neighbouring solids. In rev-vdW-DF2's tests of this slab with Cl, CO and an adatom, a finer k-mesh than the energies' moved an energy of adsorption by up to 0.03 eV (1.9%), a wider cell (where the site was the same) by 0.007 eV (0.5%), and more held layers by 0.07 eV (4.5%), where the percentages are of those energies' mean size.", "method": "Plane-wave PAW DFT in our DFT code. rev-vdW-DF2 made the structures and vibrations, from starts that learned potentials proposed, and r²SCAN+rVV10, optB88-vdW and RPBE are single points on those structures. optB88-vdW is close kin to rev-vdW-DF2, so their agreement shows little, and RPBE has no dispersion, so it binds large fragments too weakly. A star marks what is adsorbed. Each fragment is alone in its cell on a clean face, where a film that grows is crowded and rough. Energies are electronic, with no zero-point energy unless they say so. The slab is Al66Ti18, with its lowest 48 atoms held, in a cell of 1.40 nm² by 27.5 Å, with a dipole correction. Its k-mesh is 2×2 shifted for structures and 3×3 shifted for energies, which are extrapolated from a Gaussian smearing of 0.2 eV. Each energy had a search for lower electronic states. rev-vdW-DF2's also tested for a magnet, and the other methods have spin only where it found one. Wavenumbers are with the slab held still, so by the reduced mass the stretch of a bond to one of its atoms is too low, by up to about half where that atom is much the lighter. Reactants and products are each at their lowest found, and apart, from runs that aren't among those timed here. For a metal complex that any cycle doses, a whole silane, H2, O2, O3 and N2O, that is only among the forms in which it lands from the gas. Free molecules and solids were relaxed in rev-vdW-DF2 too, in cells and meshes of their own, and each method has one cutoff for them and the slab. Atoms count as bonded within 1.22 times the sum of their covalent radii plus 0.1 Å, and hollows of different stacking aren't told apart.", "search": "The learned potential PET-MAD began 18 scans and 40 guesses with the bonds half made, and refined the lowest, which it also tried at 24 other places. Another learned potential climbed from 32 copies of the lowest tops. DFT tried 3 of the lowest paths, and a lower one may exist. Moves between sites and conformers are taken to be faster than the step. One calculator jumped between all these structures, which is the likely cause of any warning on its trajectory's energy.", "known_errors": ["Against 15 barriers of small molecules on Ru, Rh, Ir and NiAl, derived from measurements (three are those of functionals that match molecular beams, one of them RPBE), the mean absolute error was 0.41 eV (46% of the mean size) in rev-vdW-DF2, 0.50 (55%) in r²SCAN+rVV10, 0.35 (39%) in optB88-vdW and 0.16 (18%) in RPBE. On average rev-vdW-DF2 put the 7 from the gas 0.56 eV (77%) too low, the 5 splittings on the surface 0.29 eV (31%) too low and the 3 recombinations 0.28 eV (22%) too high. In rev-vdW-DF2, 29 differences between them of over 0.2 eV (0.87 on average) were 58% off, and 86% had the right sign. So rev-vdW-DF2 missed our pass mark (0.2 eV and 25%, with differences under 50% off and 85% right in sign). RPBE met it. Trends between faces are barely tested. No measured case had a halogen, a precursor or a large ligand, or was on Mo or a silicide.", "In all 26 whole reactions that were checked against tabulated enthalpies (of metal halides, carbonyls and RuO₄), all four methods put the way from the gaseous precursor to the film too far uphill, by a mean 1.6 to 1.9 eV a molecule (47% to 57% of the mean size). Their spread doesn't show this error, and how it's shared among the steps is unknown.", "A random 162 steps were searched again on PET-MAD alone, about three times as hard and from another seed. In rev-vdW-DF2 its top was over 0.1 eV lower (about 14% of a typical barrier) in 24, and that much higher in 11. Only 10 of the lower ones were converged saddles that lead to the products, and those were at most 0.5 eV lower.", "As a test of the program alone, VASP made r²SCAN+rVV10 single points on the same structures for 1099 steps of smaller fragments without spin. Its barriers differed from our DFT code's by a mean 0.004 eV (0.6% of their mean size), and by at most 0.03."], "outcome": "The top is a saddle that was converged on DFT's forces, with a negative curvature along its mode. DFT relaxations from its two sides gave the structures before and after it. Those could stop at 0.05 eV/Å, so either may be a shelf and no true minimum.", "top_above_the_reactants_eV": {"rev-vdW-DF2": 1.0, "r²SCAN+rVV10": 1.03, "optB88-vdW": 1.14, "RPBE": 1.69, "range": "0.69 eV, 57% of their mean size (0.14 eV without RPBE)"}, "top_above_the_free_molecule_eV": {"rev-vdW-DF2": 0.08, "r²SCAN+rVV10": -0.09, "optB88-vdW": 0.07, "RPBE": 1.58, "range": "1.67 eV, 367% of their mean size (0.17 eV without RPBE)", "signs": "differ"}, "reaction_energy_eV": {"rev-vdW-DF2": -0.48, "r²SCAN+rVV10": -0.3, "optB88-vdW": -0.38, "RPBE": 0.33, "range": "0.81 eV, 217% of their mean size (0.18 eV without RPBE)", "signs": "differ, but only by RPBE's"}, "rates": {"about": "By transition-state theory, at kT/h over the highest in free energy of the top and the two sides, with no tunnelling, diffusion or count of equivalent paths. Where two fragments meet, a constant is per site, and is to be multiplied by both coverages. The adsorbate's atoms vibrate harmonically on a rigid slab, with imaginary modes and those under 50 cm⁻¹ raised to that, which understates the entropy of what is loosely bound.", "°C": [200, 300, 400], "forward": {"rev-vdW-DF2_zero_point_change_to_the_top_eV": -0.22, "rev-vdW-DF2_prefactor_over_the_top_at_300_°C_per_s": "1.1e+12", "log10_rate_constant_per_s": {"rev-vdW-DF2": [3.7, 5.2, 6.3], "r²SCAN+rVV10": [3.4, 4.9, 6.1], "optB88-vdW": [2.2, 4.0, 5.3], "RPBE": [-3.6, -0.8, 1.1], "range": [7.3, 6.0, 5.2], "range_without_RPBE": [1.5, 1.2, 1.0]}}, "backward": {"rev-vdW-DF2_zero_point_change_to_the_top_eV": -0.06, "rev-vdW-DF2_prefactor_over_the_top_at_300_°C_per_s": "5.2e+13", "log10_rate_constant_per_s": {"rev-vdW-DF2": [-1.5, 1.3, 3.2], "r²SCAN+rVV10": [0.1, 2.6, 4.3], "optB88-vdW": [-2.0, 0.8, 2.8], "RPBE": [-0.2, 2.3, 4.0], "range": [2.1, 1.8, 1.5], "range_without_RPBE": [2.1, 1.8, 1.5]}}, "from_the_gas": {"about": "Of an ideal gas that is trapped at every collision, and then either leaves or takes this step, on 15 sites a nm².", "collisions_per_site_and_s_at_10_Pa": [5500.0, 5000.0, 4600.0], "log10_chance_per_collision": {"rev-vdW-DF2": [-3.9, -3.9, -3.9], "r²SCAN+rVV10": [-2.1, -2.5, -2.6], "optB88-vdW": [-3.9, -3.9, -3.9], "RPBE": [-20.0, -17.2, -15.2], "range": [17.9, 14.7, 12.6], "range_without_RPBE": [1.8, 1.4, 1.3]}}}, "in_rev-vdW-DF2": {"apart": {"TiCpCl3*": "Cl to 1 Al (×2)", "Ti(cyclo[CCHCHCHCH])Cl3*": "Ti to 4 Al and 1 Ti; C to 1 Al (×2); Cl to 1 Al (×3)", "H*": "H to 2 Al and 1 Ti"}, "along_the_path": {"before": {"eV_against_the_top_on_the_structures_mesh": -0.98, "parting_C10–H11_Å": 1.09, "bonded": "Cl to 1 Al (×2)"}, "top": {"eV_against_the_top_on_the_structures_mesh": 0.0, "parting_C10–H11_Å": 1.52, "bonded": "C to 1 Al (×2); C to 2 Al and 1 Ti; H to 1 Ti; Cl to 1 Al (×2)"}, "after": {"eV_against_the_top_on_the_structures_mesh": -0.4, "parting_C10–H11_Å": 2.42, "bonded": "C to 1 Al (×2); C to 2 Al and 1 Ti; H to 2 Al and 1 Ti; Cl to 1 Al (×2)"}}, "at_the_top": {"bonds_to_the_slab_Å": {"C2–Al(s)": [2.44], "C8–Al(s)": [2.44], "C10–Al(s)": [2.39, 2.39], "C10–Ti(s)": [2.42], "H11–Ti(s)": [1.86], "Cl12–Al(s)": [2.41], "Cl14–Al(s)": [2.41]}, "own_bonds_Å": {"Ti1–C2": 2.31, "Ti1–C4": 2.35, "C2–C4": 1.43, "Ti1–C6": 2.35, "C4–C6": 1.4, "Ti1–C8": 2.31, "C6–C8": 1.43, "Ti1–C10": 2.42, "C2–C10": 1.48, "C8–C10": 1.48, "Ti1–Cl12": 2.4, "Ti1–Cl13": 2.23, "Ti1–Cl14": 2.4}, "bader_charge_e": -2.1, "bader_charges_e": {"Ti1": 1.68, "C2": -0.34, "C4": -0.12, "C6": -0.12, "C8": -0.34, "C10": -0.68, "Cl12": -0.75, "Cl13": -0.57, "Cl14": -0.75}, "work_function_eV": {"clean": 4.3, "with_it": 4.35}, "d_band_centre_of_the_bonded_atoms_when_clean_eV": 1.23, "moment_of_the_cell_μB": 0.87, "largest_move_of_a_slab_atom_Å": 0.2, "wavenumbers_cm-1": "984i 39 45 54 64 84 95 107 144 162 171 176 191 246 269 325 333 363 427 545 562 573 755 765 791 803 817 883 917 1009 1049 1074 1076 1237 1305 1363 1416 1469 3090 3092 3128 3142", "structure_Å": "Ti1 0.00 0.00 3.27; C2 -1.16 1.62 2.10; H3 -2.19 1.34 1.89; C4 -0.71 2.24 3.31; H5 -1.35 2.58 4.12; C6 0.69 2.24 3.31; H7 1.33 2.58 4.12; C8 1.14 1.63 2.10; H9 2.18 1.35 1.90; C10 -0.01 1.30 1.22; H11 0.00 -0.11 0.65; Cl12 -1.66 -1.53 2.47; Cl13 0.01 -0.31 5.48; Cl14 1.66 -1.53 2.47; Al(s) -1.41 2.76 -0.05; Al(s) 1.40 2.76 -0.05; Ti(s) 0.00 0.55 -1.08; Al(s) -1.43 -1.66 0.08; Al(s) 1.42 -1.66 0.07"}}, "notes": ["TiCpCl3* is taken as it lands from the gas, with no full bond from its Ti to the slab. A form with one may be much lower, and may be the one in which it lands on another face."], "doubts": ["Some of these results are doubtful; see the notes after them."], "notes_on_the_results": {"doubts": ["TiCpCl3* has a moment in r²SCAN+rVV10 that differs from rev-vdW-DF2's by over 2 μB, so that energy may include the slab's own magnetism.", "The top has a moment in r²SCAN+rVV10 that differs from rev-vdW-DF2's by over 2 μB, so that energy may include the slab's own magnetism."]}, "run_times": ["a search for a fragment's poses with the learned potential PET-MAD (98 atoms): 446 s on 16 vCPUs (AMD EPYC).", "a search for a step's saddles with the learned potential PET-MAD (98 atoms): 1,756 s on 16 vCPUs (Intel Xeon).", "rev-vdW-DF2 search for a saddle and its ends in our DFT code, with the learned potential PET-MAD choosing the steps, 2 runs (98 atoms): 1,024 to 1,045 s each on 16 vCPUs (AMD EPYC, Intel Xeon).", "rev-vdW-DF2 relaxation of a slab in our DFT code (84 atoms): 22 s on 16 vCPUs (AMD EPYC).", "rev-vdW-DF2 single point on a slab in our DFT code, with a search for lower electronic states, 3 runs (84 to 98 atoms): 15 to 220 s each on 16 vCPUs (AMD EPYC).", "r²SCAN+rVV10 single point on a slab in our DFT code, with a search for lower electronic states, 2 runs (84 to 98 atoms): 85 to 1,479 s each on 16 vCPUs (AMD EPYC, Intel Xeon).", "optB88-vdW single point on a slab in our DFT code, with a search for lower electronic states, 2 runs (84 to 98 atoms): 29 to 181 s each on 16 vCPUs (AMD EPYC).", "RPBE single point on a slab in our DFT code, with a search for lower electronic states, 2 runs (84 to 98 atoms): 21 to 193 s each on 16 vCPUs (AMD EPYC).", "searches for saddles and their ends with a learned potential, and not DFT (98 atoms): 18 s on one shared H100.", "rev-vdW-DF2 force constants of an adsorbate by finite differences in our DFT code, 3 runs (98 atoms): 712 to 2,994 s each on 16 vCPUs (AMD EPYC, Intel Xeon)."]}